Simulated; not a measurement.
{"material": "amorphous As₂₇Ge₁₈Se₅₅", "family": "infrared chalcogenide glasses", "design": {"base": "Se", "second": "Ge", "second_percent": 18, "third": "As", "third_percent": 27, "fourth": null, "fourth_percent": 0}, "nominal_atomic_percent": {"As": 27.0, "Ge": 18.0, "Se": 55.0}, "method": "One cell of this glass, which learned potentials quenched from the melt and DFT then relaxed. One cell's values scatter about the glass's. The melts were cooled under a load, which was chosen to bring six trial glasses near their measured densities. So fast a quench leaves more disorder than a real glass has, and the composition may really crystallise or unmix. VASP then calculated the cells in r²SCAN+rVV10 at one k-point, without spin. A cell counts as relaxed if no force is over 0.15 eV/Å. A learned potential proposes how the ions follow a strain or a field, and directions in which it slides are pinned. That can leave one cell's modulus a fifth too high. The moduli are Voigt's averages, an upper bound. Neighbours are counted within 0.4 Å of the sum of their covalent radii but not across four-membered rings, and their means are over the atoms. The mean bond length averages each kind of bond's median. The formation energy is from the elements' crystals and molecules, whose runs had their own cutoff and k-meshes, with no correction. The electrons' responses are plain r²SCAN's. The spectrum is of independent electrons on a finer mesh, with the empty bands raised by HSE06's shift. Tauc's line is fitted where α is 100,000 to 400,000 per cm. The index is at 1550 nm, from that spectrum alone. The index leaves out the defects' absorption, below the Tauc gap or under 0.25 eV in r²SCAN. A nearly gapless cell's index can be a fifth from the others'.", "check_against_measurements": {"summary": "Against measurements on chalcogenide films and glasses, this method's mean error, and its root-mean-square error in a change, were: density 3% low and 4% (32 cases, and 1 with no value); Young's modulus 14% low and 20% (32 cases); index 7% high and 11% (18 cases); dielectric constant κ 4% high and 24% (8 cases, and 2 with no value); Tauc gap 22% low and 29% (27 cases). Over amorphous materials of all sorts, they were 1% high and 2% for 50 bond lengths, and 1% high and 13% for 53 coordination numbers. Between like materials the Tauc gap did no better than predicting no change. There were too few cases to judge dielectric constant κ. No formation energy or thermal conductivity was compared.", "properties": {"density": {"bar": "met", "least_change_taken_as_resolved": "10%"}, "Young's modulus": {"bar": "missed, with an error in a change of 20%, against a bar of 13% and 44% for predicting no change", "least_change_taken_as_resolved": "22%"}, "refractive index": {"bar": "missed, with an error in a change of 11%, against a bar of 3.5% and 22% for predicting no change", "least_change_taken_as_resolved": "13%"}, "mean bond length": {"bar": "missed, with an error in a change of 2.7% among films, against a bar of 2% and 22% for predicting no change", "least_change_taken_as_resolved": "4%"}, "mean coordination number": {"bar": "missed, with an error in a change of 13% (15% among films), against a bar of 10% and 69% for predicting no change", "least_change_taken_as_resolved": "17%"}}, "failed": {"Tauc gap, between like materials": "an error in a change of 29%, against a bar of 9% and 24% for predicting no change"}}, "atoms_in_the_cell": {"As": 28, "Ge": 18, "Se": 56}, "density_g_per_cm3": 4.288, "youngs_modulus_gpa": 13.887, "mean_coordination": 2.627, "mean_bond_length_angstrom": 2.417, "formation_energy_ev_per_atom": -0.104, "static_dielectric_constant": 10.565, "refractive_index": 2.732, "tauc_gap_ev": 1.479, "bulk_modulus_gpa": 13.49, "shear_modulus_gpa": 5.227, "electronic_dielectric_constant": 7.136, "hse06_gap_between_levels_at_gamma_ev": 1.69, "failures": [], "structure_from_the_learned_potential": {"cubic_cell_side_angstrom": 14.372, "positions_angstrom": {"As": [[8.208, 3.825, 13.212], [10.747, 10.72, 6.806], [0.904, 7.32, 2.099], [5.197, 2.657, 11.226], [0.328, 5.019, 9.57], [10.4, 2.202, 9.57], [2.361, 0.186, 11.708], [11.169, 7.145, 6.301], [13.184, 12.481, 11.637], [3.035, 3.09, 13.693], [9.633, 13.297, 3.61], [5.908, 8.203, 7.703], [5.643, 0.866, 9.637], [4.08, 1.055, 7.703], [7.838, 5.502, 0.649], [2.773, 2.609, 11.261], [14.07, 4.755, 12.727], [6.981, 7.735, 9.87], [6.515, 11.717, 1.617], [5.716, 0.966, 13.04], [13.024, 0.172, 10.349], [9.306, 8.771, 6.148], [0.285, 10.985, 6.169], [3.922, 9.551, 1.896], [3.586, 9.164, 13.701], [11.889, 0.143, 3.531], [11.098, 14.234, 8.833], [2.92, 4.564, 3.241]], "Ge": [[11.814, 2.257, 2.124], [7.902, 10.896, 8.926], [0.542, 11.808, 8.539], [9.698, 6.618, 13.854], [5.435, 2.455, 4.467], [13.784, 12.884, 3.358], [2.244, 8.974, 8.114], [0.548, 10.949, 0.49], [6.003, 13.947, 4.692], [12.871, 8.017, 13.737], [13.615, 2.803, 5.099], [10.672, 11.159, 4.403], [1.477, 4.267, 6.438], [0.078, 8.862, 10.813], [9.408, 2.21, 0.277], [6.966, 8.755, 13.883], [9.726, 13.534, 10.748], [8.695, 4.866, 7.872]], "Se": [[0.422, 13.214, 1.228], [9.692, 3.189, 2.481], [2.441, 5.984, 5.118], [13.414, 3.769, 2.947], [7.54, 1.375, 4.504], [3.832, 7.318, 8.616], [6.271, 2.323, 0.486], [10.733, 6.004, 8.384], [2.371, 9.823, 5.906], [1.507, 2.152, 5.348], [0.99, 13.029, 5.125], [5.656, 10.503, 8.326], [4.926, 3.088, 6.704], [9.904, 12.807, 1.293], [2.488, 10.888, 9.508], [10.947, 12.368, 12.413], [4.172, 0.622, 3.574], [13.021, 10.898, 9.786], [3.416, 0.655, 13.946], [6.116, 6.548, 13.678], [12.728, 10.339, 14.247], [2.327, 4.047, 8.615], [7.143, 5.353, 9.584], [10.162, 5.048, 12.178], [8.806, 2.488, 7.806], [7.039, 11.884, 4.006], [13.679, 3.267, 10.878], [5.341, 4.478, 3.257], [0.772, 7.397, 14.114], [8.895, 12.187, 7.184], [4.115, 11.919, 1.864], [6.778, 9.301, 1.852], [11.998, 1.15, 5.649], [4.192, 13.543, 10.591], [0.767, 3.235, 14.347], [9.747, 9.089, 3.743], [12.35, 7.623, 11.485], [10.176, 5.559, 4.803], [0.088, 8.068, 8.419], [9.091, 8.853, 9.263], [9.069, 1.346, 11.434], [0.494, 14.185, 8.853], [8.251, 0.117, 0.67], [5.54, 10.331, 12.854], [1.514, 5.847, 11.518], [3.108, 6.431, 1.704], [13.475, 4.535, 6.689], [11.589, 6.816, 0.936], [1.434, 9.768, 2.446], [7.672, 12.321, 10.793], [5.298, 13.458, 6.891], [7.992, 5.503, 5.682], [11.783, 1.818, 14.21], [12.759, 10.765, 3.367], [2.149, 11.016, 13.134], [9.163, 8.848, 13.08]]}}, "structure_relaxed_by_dft": {"cubic_cell_side_angstrom": 14.472, "positions_angstrom": {"As": [[8.164, 3.869, 13.314], [10.758, 10.785, 6.902], [0.946, 6.556, 2.318], [5.099, 2.614, 11.196], [0.41, 5.091, 9.309], [10.246, 2.266, 10.133], [2.444, 14.375, 11.591], [11.131, 7.281, 6.298], [13.185, 12.614, 12.022], [2.552, 2.815, 13.465], [9.938, 13.494, 3.851], [5.763, 8.368, 7.74], [5.721, 0.887, 9.56], [4.152, 1.073, 7.626], [7.843, 5.602, 0.61], [2.679, 2.32, 11.059], [13.751, 4.141, 12.338], [6.907, 7.865, 9.889], [6.585, 11.792, 1.76], [5.663, 0.992, 13.061], [13.054, 0.291, 10.804], [9.266, 8.925, 6.154], [0.094, 11.221, 6.446], [3.828, 9.605, 1.967], [3.481, 9.239, 13.898], [12.067, 0.304, 3.377], [11.113, 0.037, 9.281], [3.51, 4.475, 3.207]], "Ge": [[12.321, 2.349, 1.624], [7.928, 10.967, 9.028], [0.446, 11.965, 8.854], [9.674, 6.723, 13.877], [5.856, 2.442, 4.484], [13.863, 13.054, 3.548], [2.084, 9.105, 8.318], [0.633, 11.068, 0.731], [6.274, 13.998, 4.761], [12.972, 7.961, 14.06], [14.072, 3.315, 4.513], [10.836, 11.244, 4.457], [1.809, 4.443, 6.249], [14.448, 9.016, 11.129], [9.44, 2.317, 0.302], [6.945, 8.859, 13.998], [9.687, 13.587, 11.076], [8.843, 4.99, 8.121]], "Se": [[0.437, 13.354, 1.405], [10.174, 3.33, 2.317], [3.03, 6.041, 4.993], [14.286, 4.249, 2.298], [7.909, 1.283, 4.744], [3.744, 7.482, 8.783], [6.124, 2.476, 0.347], [10.932, 6.107, 8.412], [2.113, 9.934, 6.115], [1.697, 2.346, 5.146], [0.827, 13.286, 5.468], [5.621, 10.621, 8.575], [5.131, 3.081, 6.674], [9.858, 13.128, 1.487], [2.387, 10.97, 9.775], [10.937, 12.42, 12.732], [4.605, 0.646, 3.49], [13.029, 11.06, 10.127], [3.379, 0.522, 13.922], [6.056, 6.663, 13.825], [12.956, 10.331, 0.022], [2.48, 4.14, 8.475], [7.217, 5.488, 9.771], [10.208, 5.088, 12.298], [8.991, 2.611, 8.116], [7.178, 11.878, 4.153], [13.499, 3.244, 10.086], [5.932, 4.448, 3.233], [0.578, 6.843, 14.398], [8.945, 12.32, 7.355], [4.17, 11.961, 1.998], [6.905, 9.391, 1.87], [12.343, 1.818, 5.214], [4.372, 13.543, 10.492], [0.234, 2.207, 13.562], [9.932, 9.175, 3.775], [12.4, 7.719, 11.784], [10.051, 5.68, 4.884], [14.411, 8.207, 8.737], [9.061, 8.874, 9.241], [8.661, 1.186, 11.677], [0.372, 14.35, 9.219], [8.154, 0.337, 0.92], [5.431, 10.382, 13.007], [1.239, 5.432, 11.566], [3.198, 6.122, 1.495], [13.952, 5.028, 6.175], [11.405, 6.968, 1.025], [1.466, 9.754, 2.499], [7.722, 12.232, 11.003], [5.358, 13.535, 6.896], [7.973, 5.517, 5.973], [11.542, 1.663, 13.872], [13.015, 10.853, 3.599], [2.143, 11.164, 13.38], [9.092, 8.9, 13.027]]}}, "run_times": ["melt and quench on a learned NEP in LAMMPS, and an anneal on PET-MAD-S 1.6, 6 runs (98 to 102 atoms): 1,129 to 1,376 s each on 4 vCPUs (AMD EPYC).", "r²SCAN+rVV10 relaxation in VASP, 6 runs (98 to 102 atoms): 308 to 1,547 s each on 16 vCPUs (AMD EPYC, Intel Xeon).", "r²SCAN response to a field in VASP, 4 runs (98 to 102 atoms): 961 to 1,937 s each on 16 vCPUs (AMD EPYC, Intel Xeon).", "r²SCAN+rVV10 force constants in VASP, 4 runs (98 to 102 atoms): 464 to 714 s each on 16 vCPUs (AMD EPYC, Intel Xeon).", "r²SCAN+rVV10 elastic constants in VASP, 6 runs (98 to 102 atoms): 746 to 1,053 s each on 16 vCPUs (AMD EPYC, Intel Xeon).", "HSE06 levels in VASP, 4 runs (98 to 102 atoms): 167 to 250 s each on 16 vCPUs (AMD EPYC, Intel Xeon).", "r²SCAN optical spectrum in VASP, 4 runs (98 to 102 atoms): 385 to 699 s each on 16 vCPUs (AMD EPYC, Intel Xeon)."]}